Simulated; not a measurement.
{"formula": "YInBi2", "space_group": "P4/mmm", "property": "orbital make-up of the electronic states", "method": {"name": "r²SCAN+rVV10, with Löwdin's projections of the states", "program": "our DFT code", "known_error": "In our tests on 61 crystals, our DFT code and VASP agreed within 0.05 eV on a centre and 1 point on a share nine times in ten, but another choice of orbitals often changes a share by 10 to 60% of itself, and typically moves a centre by 0.1 eV, or by 0.3 for an early metal's d and 0.7 for a metal's p."}, "notes": ["Our DFT code projects the states on free atoms' orbitals, made orthogonal by Löwdin's method, and our own script averages over energy, so counts and shares are approximate.", "A shell's centre is the mean energy of the middle 80% of its filled states, over all its element's atoms, and its marks are the means around their 10% and 90% points. Its count includes its share of the bonds, so a formally empty shell has one too.", "Energies are from the Fermi level, and states are counted down to −17 eV. A shell may have gaps between its marks, so its centre is a mean and needn't be a level. Weight in a distant band can pull a mark far out, and the centre too.", "Densities of states are of both spins, and are converged to about 5%, except beside narrow peaks and in dips. Those at the Fermi level are averaged over about 0.1 eV, so beside a steep edge they take in its tail.", "The rest of the states lies in shells that aren't named, such as most elements' outer s, or in no orbital, as between the atoms. Most metals' empty p shells aren't projected on, so their neighbours' counts and shares take in part of that weight.", "The d shell of Y is wide enough to take in part of the neighbours' states, so its weight in the filled states and at the Fermi level can be too high.", "These states are calculated without spin–orbit coupling, which would split Bi 6p and In 5p."], "values": {"filled_shells": {"Y 4d": {"electrons_per_atom": 2.1, "centre_eV": -2.63, "lower_mark_eV": null, "upper_mark_eV": -0.4}, "In 5s": {"electrons_per_atom": 1.4, "centre_eV": -5.09, "lower_mark_eV": -8.0, "upper_mark_eV": -1.0}, "In 5p": {"electrons_per_atom": 1.9, "centre_eV": null, "lower_mark_eV": null, "upper_mark_eV": -0.7}, "Bi 6s": {"electrons_per_atom": 1.7, "centre_eV": -11.09, "lower_mark_eV": -12.4, "upper_mark_eV": -5.7}, "Bi 6p": {"electrons_per_atom": 3.3, "centre_eV": -3.03, "lower_mark_eV": -5.9, "upper_mark_eV": -0.8}}, "states_at_the_fermi_level_per_eV_per_atom": 0.56, "mean_states_per_eV_per_atom_in_ranges_from_the_fermi_level": {"−1.5 to 0 eV": 0.49, "−0.3 to 0 eV": 0.5, "0 to 0.3 eV": 0.54, "0 to 1.5 eV": 0.58}, "shares_at_the_fermi_level_percent": {"Bi 6p": 45, "Y 4d": 27, "In 5p": 13, "In 5s": 8, "Bi 6s": 3, "the rest": 4}, "states_at_the_fermi_level_per_eV_per_atom_of_its_element": {"Y 4d": 0.59, "In 5s": 0.18, "In 5p": 0.3, "Bi 6s": 0.03, "Bi 6p": 0.51}}, "structure": {"cell": {"a": 5.145, "c": 4.212}, "sites": [["Y", "1a", 0, 0, 0], ["In", "1c", 0.5, 0.5, 0], ["Bi", "2e", 0, 0.5, 0.5]], "relaxed_in": "r²SCAN+rVV10", "starting_structure": "a calculated one from the Alexandria database"}, "ground_state": {"method": "r²SCAN+rVV10", "program": "our DFT code", "energy_above_hull_meV_per_atom": 150, "magnetic_order": "none"}, "notes_on_the_results": {"notes": ["Part of In 5p lies far down, among the s bands, which pull its lower mark down to −11.7 eV, and can pull its centre too, which comes out at −3.86 eV, so neither is given as a value.", "Part of Y 4d lies far down, among the s bands, which pull its lower mark down to −8.7 eV, so that isn't given as a value.", "Within 1.5 eV of the Fermi level the density of states, per eV and atom and averaged over about 0.1 eV, is highest (0.89) at the upper end of that range. Within 1.5 eV of the Fermi level it is lowest (0.42) at −0.40 eV."]}, "run_times": {"this_property": ["Our DFT code, r²SCAN+rVV10 single point with density of states (4 atoms, 441 k-points, 2,704-point k-mesh for the density of states): 27 s on 4 vCPUs (Intel Xeon)."]}}